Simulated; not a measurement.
{"formula": "NaCr(CO3)(SO4)", "space_group": "P2_1", "property": "band gap", "method": {"name": "HSE06, without phonons or spin–orbit coupling", "program": "dft", "known_error": "In our tests on 44 magnetic insulators of 3d metals, HSE06 missed the measured gap, mostly an edge of absorption, by 0.7 eV on average, and was usually too wide."}, "notes": ["Whether the gap is direct is judged in the zone of the magnetic cell, which is twice as large as the crystal's primitive cell and folds its bands.", "Excitations within a partly filled d shell can absorb light far below this gap.", "The remaining notes are on the crystal's structure and ground state.", "r²SCAN+U can choose the wrong magnetic order, or give one to a crystal that really has none."], "values": {"band_gap_eV": 4.88, "gap_type": "indirect, but nearly direct", "least_direct_gap_eV": 4.91, "sizes_of_the_largest_moments_within_atomic_spheres_μB": {"Cr": 2.46}}, "structure": {"cell": {"a": 4.878, "b": 6.294, "c": 9.047, "beta": 92.25}, "sites": [["Na", "2a", 0.0269, 0, 0.3972], ["Cr", "2a", 0.254, 0.6009, 0.1646], ["C", "2a", 0.4179, 0.5922, 0.4152], ["S", "2a", 0.2873, 0.103, 0.0768], ["O", "2a", 0.1167, 0.1043, 0.9408], ["O", "2a", 0.1533, 0.6113, 0.3748], ["O", "2a", 0.2298, 0.2854, 0.1733], ["O", "2a", 0.2291, 0.9162, 0.1701], ["O", "2a", 0.4212, 0.6012, 0.9633], ["O", "2a", 0.43, 0.0958, 0.6998], ["O", "2a", 0.4988, 0.5706, 0.5451]], "relaxed_in": "r²SCAN+U (U = 1 eV on Cr)", "starting_structure": "a calculated one from the Alexandria database"}, "ground_state": {"method": "r²SCAN+U", "program": "dft", "energy_above_hull_meV_per_atom": 66, "band_gap_eV": 3.33, "magnetic_order": "antiferromagnetic"}, "run_times": {"this_property": ["HSE06 single point with band energies (44 atoms, 8 k-points, bands at 4 k-points, spin-polarised): 2.0 min on 16 vCPUs (Intel Xeon)."]}}